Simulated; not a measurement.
{"formula": "AgHgSe", "space_group": "C2/m", "property": "electric field gradients and quadrupole couplings", "method": {"name": "r²SCAN+rVV10", "program": "dft", "known_error": "These runs use's own PAW data, which differ from the ground state's."}, "notes": ["The gradients are for atoms at rest. Vzz is the tensor's principal value of largest size. A coupling is the size of eQVzz/h, for the isotope's tabulated quadrupole moment Q (Stone, IAEA, INDC(NDS)-0833, 2021).", "Spin–orbit coupling is left out, which can move the gradients at and beside Hg. In our tests it moved some heavy elements' by next to nothing, and Bi's in Bi₂Se₃ by over half.", "We haven't compared a gradient at Hg with measurement, so the known error doesn't cover it.", "The remaining notes are on the crystal's structure and ground state.", "r²SCAN+rVV10 puts Cu's and Ag's filled d levels too high, so such a compound's gap is typically 0.6 to 1.1 eV too narrow, and can close."], "values": {"sites": {"Ag": {"Vzz_1e21_V_per_m2": -16.9, "asymmetry": 0.15}, "Hg": {"Vzz_1e21_V_per_m2": -61.5, "asymmetry": 0.04, "Vzz_axis": "along its bonds to Hg and Se", "isotope": "201Hg", "quadrupole_coupling_size_MHz": 576, "highest_NQR_line_MHz": 288}, "Se": {"Vzz_1e21_V_per_m2": 12.9, "asymmetry": 0.72}}}, "structure": {"cell": {"a": 6.148, "b": 5.967, "c": 8.257, "beta": 103.69}, "sites": [["Ag", "4e", 0.25, 0.25, 0], ["Hg", "4i", 0.1401, 0, 0.4035], ["Se", "4i", 0.4429, 0, 0.2373]], "relaxed_in": "r²SCAN+rVV10", "starting_structure": "a calculated one from the Alexandria database"}, "ground_state": {"method": "r²SCAN+rVV10", "program": "dft", "energy_above_hull_meV_per_atom": 38, "magnetic_order": "none"}, "run_times": {"this_property": ["r²SCAN+rVV10 single point with electric field gradients (6 atoms, 288 k-points): 37 s on 4 vCPUs (Intel Xeon)."]}}